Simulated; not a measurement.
{"property": "XPS core-level shifts at a defect", "host": "monoclinic HfO₂", "formula": "HfO2", "space_group": "P2_1/c", "defect": "F on a site of O next to S on a site of O", "symbol": "F_O–S_O(+1)", "charge": 1, "series": ["Core-level shifts of F in monoclinic HfO₂", "Core-level shifts of S in monoclinic HfO₂", "Core-level shifts of the host's atoms around a guest on a site of O next to S on a site of O in monoclinic HfO₂"], "method": "Every value is calculated by DFT, and not measured, in the plane-wave PAW program VASP 6.6.1. The cell has 144 sites, on a lattice from r²SCAN in our DFT code, with one mean-value k-point, a cutoff of 410 eV and the PAW files F, Hf_sv_GW, O and S_GW. The start is the lowest state of this charge in an earlier search of many sites, shapes and spins, in r²SCAN and HSE06. Its relaxation is in the meta-GGA r²SCAN, as a closed shell. That state's bonds, charges and core levels are used to choose at most three atoms, within 5.5 Å of the defect. On that structure, r²SCAN, the screened hybrid HSE06 and the GGA PBEsol give each one's binding energy as the difference of two total energies (ΔSCF), without and with a whole core hole. Its electron leaves the cell, the valence electrons relax, and the atoms and the other core electrons are held. The hole has no spin, and there is no spin–orbit coupling. Such an energy holds a constant of the PAW file, so only its shift is given, from a reference in the same supercell. Our own code aligns each cell with the perfect one by its far atoms' core levels, and takes out the potential of a charged defect's images, as Kumagai and Oba's point charges (Phys. Rev. B 89, 195205) in the crystal's calculated static permittivity. Bader charges are from critic2, with the smooth valence density summed in the whole density's basins, so they can differ from all-electron ones. The warm-ups start from neutral atoms' density, which in a charged cell draws a harmless warning from VASP's mixer (BRMIX).", "definitions": "A positive shift is to a higher binding energy. It's that between two peaks of one sample, with one Fermi level, in the limit of few defects. A defect that moves the Fermi level also moves all the peaks together, which isn't counted. A charged defect's own potential is counted, with no screening by free carriers or by a nearby defect of the other sign. The initial-state part is from the Kohn–Sham core level in the ground state, and the screening part is the rest, which is negative where the electrons screen the hole better than at the reference. The final state is the one that an SCF with a closed shell reached, and there are no satellites, widths or intensities. Few atoms lie beside a dilute defect, so a shift doesn't show that its peak could be seen. A small v is a vacancy.", "lab_check": "This method missed its lab check, whose mark was a mean miss of 25%. On 36 shifts of a host's atom with one or two known bonds changed, r²SCAN's mean miss was 0.63 eV, or 56% of the measured shifts' mean size (59% in HSE06 and 52% in PBEsol). Of the 34 that were measured at 0.3 eV or more, it gave 33 the right sign and 1 almost no shift, but it gave the smaller shift of Si–H in silicon the wrong sign. All are lines of O, C, Si, Ge or As, so no metal's line was checked, and none was measured at a lone defect in a bulk crystal. They are of the same bond at a surface, at an interface or in a film, where its strain, screening and charge differ. Our shift was too large in 13 of the 14 where our defect was charged (mostly O–H), and too small in 15 of the 22 where it was neutral. On 6 shifts between two forms of a guest, mostly in heavily doped or implanted samples, r²SCAN's mean miss was 2.55 eV (89%), with every sign right. Most of that miss is from two shifts in SiO₂ between forms of opposite charge, which it made about 2.5 times too large.", "known_error": "In our tests in r²SCAN, a cell about twice as large moved 35 shifts at 16 charged defects by a mean 0.02 eV (1.5% of their mean size) and at most 0.08, and 12 shifts at 6 neutral ones by a mean 0.04 eV (6%) and at most 0.15, at a deep defect in silicon. A cutoff of 600 eV with harder PAW files for the light elements moved 20 shifts by a mean 0.01 eV (0.7%). Like atoms' core levels in the perfect cells differ by up to 0.04 eV, and mostly by under 0.01, so a shift of under 0.1 eV means little. Searching 61 defects again, with three times the random moves, found a lower state at 7 of their 183 stable charges (4%).", "notes": ["A list of an atom's neighbours stops at twelve or fourteen, and may skip mere contacts, so more atoms can lie within its range of lengths.", "In our tests on a few gas molecules, the frozen core of this PAW file for S made S 2p shifts about 6% larger than all-electron ΔSCF's in PySCF.", "In our tests on a few gas molecules, this PAW file for Hf, with its frozen core, made Hf 4f shifts from the HfO₂ molecule's line about 0.3 eV (19%) larger than all-electron ΔSCF's in PySCF."], "lines": [{"line": "F 1s", "atom": "F1", "which": "the defect's own F", "neighbours_in_r²SCAN": "3 Hf at 2.19 to 2.32 Å, 5 O at 2.47 to 2.71 Å and 1 S at 2.65 Å", "Bader_charge_in_r²SCAN_e": -0.8, "against": "the line of F_O(+1) in the same crystal", "shift_eV": {"r²SCAN": -0.54, "HSE06": -0.55, "PBEsol": -0.51}, "agreement_between_methods": "The three methods agree on the sign. They span 0.04 eV, or 8% of their mean size.", "parts_in_r²SCAN_eV": {"initial_state": -0.38, "screening": -0.16}, "alignment_and_images_included_in_r²SCAN_eV": 0.07, "reference_sites_in_r²SCAN": [{"neighbours": "3 Hf at 2.15 to 2.28 Å and 6 O at 2.48 to 2.77 Å", "Bader_charge_e": -0.79}]}, {"line": "S 2p", "atom": "S2", "which": "the defect's own S", "neighbours_in_r²SCAN": "5 Hf at 2.38 to 3.20 Å, 1 F at 2.65 Å and 7 O at 2.72 to 3.02 Å", "Bader_charge_in_r²SCAN_e": -1.11, "against": "the line of S_O(0) in the same crystal", "shift_eV": {"r²SCAN": 0.34, "HSE06": 0.35, "PBEsol": 0.33}, "agreement_between_methods": "The three methods agree on the sign. They span 0.02 eV, or 6% of their mean size.", "parts_in_r²SCAN_eV": {"initial_state": 0.34, "screening": 0.0}, "alignment_and_images_included_in_r²SCAN_eV": 0.18, "reference_sites_in_r²SCAN": [{"neighbours": "5 Hf at 2.37 to 3.18 Å and 8 O at 2.68 to 3.00 Å", "Bader_charge_e": -1.11}]}, {"line": "Hf 4f", "atom": "Hf5", "which": "the Hf whose bonds the defect changes most, or one of several such, which is on or near a site of its own, 2.3 Å from the nearest part of the defect", "neighbours_in_r²SCAN": "5 O at 2.07 to 2.16 Å, 1 F at 2.32 Å and 1 S at 2.38 Å", "Bader_charge_in_r²SCAN_e": 2.54, "against": "the line of Hf in the perfect crystal", "shift_eV": {"r²SCAN": 0.18, "HSE06": 0.2, "PBEsol": 0.16}, "agreement_between_methods": "The three methods agree on the sign. They span 0.04 eV, or 22% of their mean size.", "parts_in_r²SCAN_eV": {"initial_state": 0.34, "screening": -0.16}, "alignment_and_images_included_in_r²SCAN_eV": 0.26, "reference_sites_in_r²SCAN": [{"neighbours": "7 O at 2.04 to 2.25 Å", "Bader_charge_e": 2.65}]}], "structure_in_r²SCAN": {"shape": "One F lies 0.41 Å from a 3-fold site of O, with 3 Hf at 2.19 to 2.32 Å, 5 O at 2.47 to 2.71 Å and 1 S at 2.65 Å. One S lies 0.78 Å from a 3-fold site of O, with 4 Hf at 2.38 to 3.00 Å, 1 F at 2.65 Å and 7 O at 2.72 to 3.02 Å. Those two atoms are 2.65 Å apart. The site of O that holds F is of kind 2 of 2, which has 3 Hf at 2.04 to 2.14 Å in the perfect crystal. The site of O that holds S is of kind 2 of 2, which has 3 Hf at 2.04 to 2.14 Å in the perfect crystal.", "largest_force_eV_per_Å": 0.02, "triplet_above_the_closed_shell_at_this_structure_and_k_point_eV": 4.23, "nearest_and_most_shifted_atoms": {"columns": "atom, x, y and z (Å from the defect's middle), Bader charge (e), and initial-state shift (eV; F 1s, Hf 4f, O 1s and S 2p) from its own site in the perfect crystal, or for one of the defect's own atoms from its reference", "rows": ["F1 0.497 1.225 0.115 -0.80 -0.38", "S2 -0.497 -1.225 -0.115 -1.11 +0.34", "Hf3 -1.522 2.054 -0.025 +2.66 +0.57", "Hf4 1.070 1.608 2.226 +2.66 +0.47", "Hf5 1.772 -0.619 -0.474 +2.54 +0.34", "Hf6 -1.562 -3.380 0.099 +2.56 +0.14", "O7 2.586 0.453 1.178 -1.35 +0.51", "O8 -0.691 2.596 1.873 -1.30 +0.27", "Hf9 -1.000 -0.976 -2.626 +2.59 +0.33", "O10 -0.295 3.538 -0.693 -1.28 +0.20", "O11 2.127 3.128 1.006 -1.35 +0.22", "O12 0.796 0.019 -2.295 -1.30 +0.30", "O13 -2.534 -2.193 -1.634 -1.35 +0.19", "O14 -0.841 -2.793 2.126 -1.29 -0.03", "O15 -2.124 0.611 -1.457 -1.35 +0.19", "O16 -2.525 0.464 1.192 -1.35 +0.14", "O17 3.152 0.581 -1.452 -1.34 +0.35", "O18 2.577 -2.132 -1.632 -1.34 +0.52", "O19 -3.007 3.115 0.969 -1.34 +0.37", "O20 -2.572 -4.805 1.236 -1.33 +0.39"]}, "references": {"F_O(+1)": "One F lies on a 3-fold site of O, with 3 Hf at 2.15 to 2.28 Å and 6 O at 2.48 to 2.77 Å. The site of O that holds F is of kind 2 of 2, which has 3 Hf at 2.04 to 2.14 Å in the perfect crystal.", "S_O(0)": "One S lies 0.70 Å from a 3-fold site of O, with 4 Hf at 2.37 to 3.05 Å and 8 O at 2.68 to 3.00 Å. The site of O that holds S is of kind 2 of 2, which has 3 Hf at 2.04 to 2.14 Å in the perfect crystal."}, "primitive_cell_Å": ["5.1136 0.0000 -0.0068", "0.0000 5.1816 0.0000", "-0.8647 0.0000 5.2237"], "supercell_matrix": [[-1, 2, -1], [1, 2, 1], [2, -1, -1]], "nearest_image_Å": 12.4}, "run_times": ["r²SCAN relaxation in VASP, with core levels and a triplet's single point, 2 runs (144 atoms): 564 to 929 s each on 16 vCPUs (AMD EPYC).", "r²SCAN relaxation of the perfect cell in VASP, with core levels and Bader charges (144 atoms): 341 s on 16 vCPUs (AMD EPYC).", "r²SCAN relaxation in VASP, with core levels, a triplet's single point and Bader charges (144 atoms): 707 s on 16 vCPUs (AMD EPYC).", "r²SCAN single point in VASP, and its Bader charges in critic2, 4 runs (144 atoms): 274 to 351 s each on 16 vCPUs (AMD EPYC).", "r²SCAN single points without a core hole and with each, in VASP, from a semilocal warm-up, 5 runs (144 atoms): 305 to 891 s each on 16 vCPUs (AMD EPYC, Intel Xeon).", "HSE06 single point without a core hole, in VASP, from a semilocal warm-up, 4 runs (144 atoms): 1,096 to 1,950 s each on 16 vCPUs (AMD EPYC, Intel Xeon).", "HSE06 single point with a core hole, in VASP, from a semilocal warm-up, 8 runs (144 atoms): 1,254 to 2,418 s each on 16 vCPUs (AMD EPYC, Intel Xeon).", "PBEsol single points without a core hole and with each, in VASP, from a semilocal warm-up, 5 runs (144 atoms): 185 to 680 s each on 16 vCPUs (AMD EPYC).", "PBEsol single point without a core hole, in VASP, from a semilocal warm-up (144 atoms): 222 s on 16 vCPUs (AMD EPYC)."]}